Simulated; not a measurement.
{"step": "SiHCl* → SiH* + Cl*", "face": "C54-TiSi₂(111)", "about": "Part of a network of reactions for the thermal atomic layer deposition of TiSi2 on itself. The slab was cut from the crystal at rev-vdW-DF2's lattice (a = 4.805, b = 8.267, c = 8.541 Å), and is 6.9 Å thick, with its lowest 42% of atoms held and Si outermost. In rev-vdW-DF2 it had the lowest surface energy of 26 endings of 9 low-index faces that aren't polar, each in its smallest cell, at chemical potentials midway between those of the film's equilibria with its two neighbouring solids. In rev-vdW-DF2's tests of this slab with Cl, CO and an adatom, a finer k-mesh than the energies' moved an energy of adsorption by up to 0.01 eV (1.1%), a wider cell (where the site was the same) by 0.006 eV (0.5%), and more held layers by 0.04 eV (3.5%), where the percentages are of those energies' mean size. The film is taken to be this form of the crystal, though it may grow in another, or be amorphous.", "method": "Plane-wave PAW DFT in our DFT code. rev-vdW-DF2 made the structures and vibrations, from starts that learned potentials proposed, and r²SCAN+rVV10, optB88-vdW and RPBE are single points on those structures. optB88-vdW is close kin to rev-vdW-DF2, so their agreement shows little, and RPBE has no dispersion, so it binds large fragments too weakly. A star marks what is adsorbed. Each fragment is alone in its cell on a clean face, where a film that grows is crowded and rough. Energies are electronic, with no zero-point energy unless they say so. The slab is Ti24Si48, with its lowest 30 atoms held, in a cell of 1.36 nm² by 22.5 Å, with a dipole correction. Its k-mesh is 2×2 shifted for structures and 3×3 for energies, which are extrapolated from a Gaussian smearing of 0.2 eV. Each energy had a search for lower electronic states. rev-vdW-DF2's also tested for a magnet, and the other methods have spin only where it found one. Wavenumbers are with the slab held still, so by the reduced mass the stretch of a bond to one of its atoms is too low, by up to about half where that atom is much the lighter. Reactants and products are each at their lowest found, and apart, from runs that aren't among those timed here. Atoms count as bonded within 1.22 times the sum of their covalent radii plus 0.1 Å, and hollows of different stacking aren't told apart.", "search": "The learned potential PET-MAD began 18 scans and 40 guesses with the bonds half made, and refined the lowest, which it also tried at 24 other places. Another learned potential climbed from 32 copies of the lowest tops. A second search began from a low pose of SiHCl* that DFT had relaxed, and DFT also tried pulling that apart. DFT tried 3 of the lowest paths, and a lower one may exist. Moves between sites and conformers are taken to be faster than the step. One calculator jumped between all these structures, which is the likely cause of any warning on its trajectory's energy.", "known_errors": ["Against 15 barriers of small molecules on Ru, Rh, Ir and NiAl, derived from measurements (three are those of functionals that match molecular beams, one of them RPBE), the mean absolute error was 0.41 eV (46% of the mean size) in rev-vdW-DF2, 0.50 (55%) in r²SCAN+rVV10, 0.35 (39%) in optB88-vdW and 0.16 (18%) in RPBE. On average rev-vdW-DF2 put the 7 from the gas 0.56 eV (77%) too low, the 5 splittings on the surface 0.29 eV (31%) too low and the 3 recombinations 0.28 eV (22%) too high. In rev-vdW-DF2, 29 differences between them of over 0.2 eV (0.87 on average) were 58% off, and 86% had the right sign. So rev-vdW-DF2 missed our pass mark (0.2 eV and 25%, with differences under 50% off and 85% right in sign). RPBE met it. Trends between faces are barely tested. No measured case had a halogen, a precursor or a large ligand, or was on Mo or a silicide.", "A random 162 steps were searched again on PET-MAD alone, about three times as hard and from another seed. In rev-vdW-DF2 its top was over 0.1 eV lower (about 14% of a typical barrier) in 24, and that much higher in 11. Only 10 of the lower ones were converged saddles that lead to the products, and those were at most 0.5 eV lower.", "As a test of the program alone, VASP made r²SCAN+rVV10 single points on the same structures for 1099 steps of smaller fragments without spin. Its barriers differed from our DFT code's by a mean 0.004 eV (0.6% of their mean size), and by at most 0.03."], "outcome": "On the lowest proposed path DFT found no saddle, and its start relaxed straight to the products. The top is no stationary point: DFT relaxed it with its reacting coordinates held where PET-MAD's path was highest, and with springs on any other bond within the adsorbate that was about to part.", "top_above_the_reactants_eV": {"rev-vdW-DF2": 0.51, "r²SCAN+rVV10": 0.65, "optB88-vdW": 0.55, "RPBE": 0.8, "range": "0.29 eV, 46% of their mean size (0.14 eV without RPBE)"}, "reaction_energy_eV": {"rev-vdW-DF2": 0.14, "r²SCAN+rVV10": 0.23, "optB88-vdW": 0.24, "RPBE": 0.33, "range": "0.19 eV, 81% of their mean size (0.10 eV without RPBE)", "signs": "agree"}, "rates": {"about": "By transition-state theory, at kT/h over the highest in free energy of the top and the two sides, with no tunnelling, diffusion or count of equivalent paths. Where two fragments meet, a constant is per site, and is to be multiplied by both coverages. The adsorbate's atoms vibrate harmonically on a rigid slab, with imaginary modes and those under 50 cm⁻¹ raised to that, which understates the entropy of what is loosely bound.", "°C": [200, 300, 400], "forward": {"rev-vdW-DF2_zero_point_change_to_the_top_eV": -0.02, "rev-vdW-DF2_prefactor_over_the_top_at_300_°C_per_s": "1.3e+12", "log10_rate_constant_per_s": {"rev-vdW-DF2": [6.9, 7.8, 8.4], "r²SCAN+rVV10": [5.3, 6.5, 7.4], "optB88-vdW": [6.4, 7.4, 8.1], "RPBE": [3.8, 5.3, 6.3], "range": [3.1, 2.5, 2.1], "range_without_RPBE": [1.6, 1.3, 1.0]}}, "backward": {"rev-vdW-DF2_zero_point_change_to_the_top_eV": 0.0, "rev-vdW-DF2_prefactor_over_the_top_at_300_°C_per_s": "3.1e+12", "log10_rate_constant_per_s": {"rev-vdW-DF2": [8.5, 9.2, 9.7], "r²SCAN+rVV10": [8.0, 8.8, 9.4], "optB88-vdW": [9.1, 9.7, 10.1], "RPBE": [7.5, 8.4, 9.0], "range": [1.6, 1.3, 1.1], "range_without_RPBE": [1.1, 0.9, 0.7]}}}, "in_rev-vdW-DF2": {"apart": {"SiHCl*": "Si to 2 Si and 1 Ti", "Cl*": "Cl to 1 Si and 1 Ti", "SiH*": "Si to 3 Si and 2 Ti"}, "along_the_path": {"top": {"eV_against_the_top_on_the_structures_mesh": 0.0, "parting_Si1–Cl3_Å": 2.31, "bonded": "Si to 2 Si and 2 Ti; Cl to 1 Ti"}, "after": {"eV_against_the_top_on_the_structures_mesh": -0.27, "parting_Si1–Cl3_Å": 3.29, "bonded": "Si to 2 Si and 3 Ti; Cl to 1 Ti"}}, "at_the_top": {"bonds_to_the_slab_Å": {"Si1–Si(s)": [2.44, 2.87], "Si1–Ti(s)": [2.51, 3.15], "Cl3–Ti(s)": [2.68]}, "own_bonds_Å": {"Si1–H2": 1.5, "Si1–Cl3": 2.31}, "bader_charge_e": -0.4, "bader_charges_e": {"Si1": 0.92, "H2": -0.61, "Cl3": -0.7}, "work_function_eV": {"clean": 4.68, "with_it": 4.74}, "d_band_centre_of_the_bonded_atoms_when_clean_eV": 1.08, "largest_move_of_a_slab_atom_Å": 0.66, "wavenumbers_cm-1": "87 94 123 183 250 286 479 707 2098", "structure_Å": "Si1 0.00 0.00 0.65; H2 0.72 0.30 1.93; Cl3 -1.66 -1.26 1.64; Ti(s) 0.45 -0.34 -1.79; Ti(s) -2.54 -1.04 -0.89; Si(s) 2.23 1.26 -0.64; Si(s) -1.65 1.71 0.12"}}, "notes": ["Another path has a saddle in rev-vdW-DF2, at +0.32 eV from this top."], "run_times": ["a search for a fragment's poses with the learned potential PET-MAD (75 atoms): 164 s on 16 vCPUs (AMD EPYC).", "a search for a step's saddles with the learned potential PET-MAD, 2 runs (75 atoms): 863 to 908 s each on 16 vCPUs (AMD EPYC, Intel Xeon).", "rev-vdW-DF2 search for a saddle and its ends in our DFT code, with the learned potential PET-MAD choosing the steps, 4 runs (75 atoms): 478 to 1,574 s each on 16 vCPUs (AMD EPYC, Intel Xeon).", "rev-vdW-DF2 relaxation of a slab in our DFT code (72 atoms): 25 s on 16 vCPUs (AMD EPYC).", "rev-vdW-DF2 single point on a slab in our DFT code, with a search for lower electronic states, 3 runs (72 to 75 atoms): 15 to 227 s each on 16 vCPUs (AMD EPYC).", "r²SCAN+rVV10 single point on a slab in our DFT code, with a search for lower electronic states, 2 runs (72 to 75 atoms): 68 to 115 s each on 16 vCPUs (AMD EPYC).", "optB88-vdW single point on a slab in our DFT code, with a search for lower electronic states, 2 runs (72 to 75 atoms): 23 to 54 s each on 16 vCPUs (AMD EPYC).", "RPBE single point on a slab in our DFT code, with a search for lower electronic states, 2 runs (72 to 75 atoms): 31 s each on 16 vCPUs (AMD EPYC).", "searches for saddles and their ends with a learned potential, and not DFT (75 atoms): 13 s on one shared H100.", "rev-vdW-DF2 force constants of an adsorbate by finite differences in our DFT code (75 atoms): 325 s on 16 vCPUs (AMD EPYC)."]}